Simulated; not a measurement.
{"material": "amorphous SiO₂/largely crystalline HfO₂ with an oxide layer of 50% Eu and 50% Rb", "family": "dipole layers between amorphous silica and largely crystalline hafnia", "design": {"dopant": "Eu", "codopant": "Rb", "share": 50}, "added_cations_1e14_per_cm2": {"Eu": 3.63, "Rb": 3.63}, "method": "Learned potentials made this structure. NEP89 quenched the two films, and PET-MAD relaxed them, and then, with every mass set to 25 u, melted the middle of the stack at 5000 K, held it at 3200 K for 4.5 ps, cooled it to 1400 K in 9 ps and then to 100 K, and relaxed it. r²SCAN in VASP at 420 eV (PAW, Γ point, dipole correction) then relaxed it for up to 12 steps, towards 0.12 eV/Å. Atoms tagged 0 stayed where the potentials put them, and those tagged 2 moved as one body. A threshold shift is the vacuum step of a blank, which is the same stack with a layer of HfO₂, less this stack's. The learned potential is poor for open 4f shells, so it melted Y in place of Eu, and only the DFT relaxation tells the two apart. There Eu is trivalent, with its 4f electrons held in the core, so their levels are left out of the gap. Our DFT code has no PAW file of Eu, Gd or Yb with 4f in the core, so VASP calculated these cells. The undoped ones are our DFT code's.", "check_against_measurements": "This method missed its check: for six elements, differences between mean shifts were 0.32 V off, where 0.25 was allowed and predicting no change gives 0.44. That supports a large change's direction, and not its size. The other quantities are unchecked. No measured shift was compared for Eu. No measured shift was compared for Rb.", "limits": "There is no silicon channel, gate metal or fixed charge, and the layer was put at the interface by hand. The potentials have no explicit long-range electrostatics. PET-MAD's energies favour large dipoles more than r²SCAN's do, so it probably exaggerates differences between layers. The slab's free faces can set its gap. The melt's height is fixed by an assumed volume for each oxide, which the added thickness mostly repeats.", "note": "This is one small glass. Its step scatters from glass to glass by 0.6 to 1.2 V, depending on the layer, so only the mean of many is a prediction. A state's shares are of its weight inside VASP's PAW spheres, and another division would give other shares.", "zero_of_the_shifts": "The blank only adds HfO₂ to HfO₂, which should shift nothing, yet its vacuum step lies 0.26 ± 0.05 V from that of the stack with no layer, for an unknown cause. So the zero of these shifts is unsure by about that much, and those from the blank were mostly more negative than the measured ones.", "threshold_shift_of_all_cells_V": {"mean": -1.35, "standard_error": 0.097, "cells": 124, "mean_from_the_stack_with_no_layer": -1.085}, "r2SCAN": {"vacuum_step_hafnia_less_silica_eV": -0.361, "slab_gap_eV": 3.393, "highest_filled_state_shares": {"O": 0.89, "Si": 0.0, "Hf": 0.07, "Rb": 0.0, "Eu": 0.04}, "lowest_empty_state_shares": {"O": 0.19, "Si": 0.02, "Hf": 0.04, "Rb": 0.03, "Eu": 0.71}, "threshold_shift_V": -1.158, "largest_force_left_eV_per_angstrom": 0.066, "dopants": {"Eu": {"effective_coordination_number": 5.23, "oxygen_bond_angstrom": 2.299, "share_of_its_oxygens_on_Si": 0.32, "share_of_its_oxygens_on_Hf": 0.68}, "Rb": {"effective_coordination_number": 5.84, "oxygen_bond_angstrom": 3.009, "share_of_its_oxygens_on_Si": 0.52, "share_of_its_oxygens_on_Hf": 0.52}}, "Si_O_Si_bridges": 45, "oxygens_on_one_Si": 7, "O_O_bonds": 0}, "structure_from_the_learned_potentials": {"cell_angstrom": [10.5, 10.5, 30.0], "elements": "O Si O Si O O O Si O O Si Si O O Si Si O Si O Si O O O O O O Si O O Si Si O Si O O O O O O O O O Si O Si Si Si Si O O O O O O O O Si Si O O O O Si Si O O Si O O O O Si O O Hf O Hf O O O O O O O Hf Hf O Hf O O O O O O O O O O O Hf O Hf O O O Hf Hf O Hf O Hf O O O O Hf O O O O O Hf Hf Hf O Hf O Hf O O O O O Hf Hf O Hf Hf Hf O Hf O Hf O Rb Eu O Rb Eu O O O O Eu Rb Eu Rb O O O", "tags": "1001101011100111000101100011100111001000000110010111100010001011001111101211211111111112221221112222222121112221222121212221111122212112222111221111111111111111", "positions_angstrom": [[6.037, 1.502, 12.472], [8.084, 5.656, 6.9], [2.458, 1.23, 8.096], [1.44, 0.903, 13.945], [3.919, 5.77, 10.101], [4.621, 7.228, 5.805], [4.342, 8.678, 12.523], [8.967, 0.831, 7.484], [4.625, 6.114, 12.463], [5.708, 7.8, 10.499], [1.632, 3.166, 11.785], [7.81, 8.662, 7.102], [7.625, 8.585, 8.735], [8.378, 7.06, 10.793], [3.936, 5.005, 11.506], [6.521, 9.085, 9.866], [8.011, 5.58, 8.529], [2.859, 3.557, 6.067], [8.404, 7.239, 6.573], [8.328, 7.065, 12.399], [5.014, 1.647, 7.543], [9.201, 8.288, 13.094], [8.854, 3.458, 13.894], [6.356, 9.006, 6.47], [0.539, 3.223, 8.265], [4.599, 8.04, 8.269], [6.181, 2.774, 11.462], [9.243, 4.63, 10.681], [6.785, 7.325, 12.885], [5.016, 5.669, 6.219], [3.93, 6.607, 8.695], [8.454, 0.362, 13.102], [1.243, 7.379, 9.573], [2.509, 4.534, 12.154], [9.648, 1.973, 6.536], [4.716, 5.544, 7.797], [1.397, 0.512, 10.692], [10.43, 6.488, 9.253], [6.643, 5.344, 6.135], [5.637, 10.237, 9.058], [2.336, 6.854, 8.453], [2.965, 3.714, 7.679], [6.07, 1.26, 8.69], [7.49, 3.563, 11.887], [5.365, 7.505, 12.07], [10.417, 3.417, 6.746], [4.815, 8.59, 6.739], [9.546, 9.805, 12.562], [9.85, 0.458, 8.779], [9.646, 9.738, 10.984], [6.252, 9.929, 14.052], [0.104, 3.44, 12.186], [1.769, 7.47, 11.129], [3.967, 4.629, 5.472], [7.546, 1.38, 8.043], [0.984, 8.976, 9.344], [6.844, 0.131, 12.747], [3.644, 0.997, 6.954], [3.87, 9.921, 6.524], [9.304, 4.615, 6.515], [2.178, 2.97, 10.241], [1.226, 3.705, 5.764], [9.006, 5.906, 9.782], [9.038, 4.105, 12.299], [8.76, 9.914, 6.697], [3.258, 1.998, 5.708], [0.236, 10.277, 9.891], [6.943, 9.82, 11.297], [6.08, 2.241, 9.95], [8.949, 5.696, 12.974], [0.51, 10.186, 13.179], [2.073, 2.758, 8.631], [1.609, 5.376, 19.975], [3.325, 9.124, 22.706], [8.552, 3.638, 18.949], [10.182, 2.474, 18.926], [1.573, 8.01, 22.991], [4.159, 7.007, 15.177], [5.154, 10.459, 20.82], [4.075, 0.478, 18.614], [6.834, 5.025, 18.746], [8.835, 5.212, 20.2], [6.842, 2.449, 18.789], [4.889, 8.943, 16.992], [3.358, 1.102, 20.44], [3.314, 6.431, 20.345], [4.944, 2.577, 20.609], [10.324, 0.097, 24.094], [8.572, 4.195, 24.52], [5.071, 4.194, 24.528], [6.847, 7.835, 18.919], [8.575, 1.389, 24.469], [1.575, 9.449, 24.518], [5.166, 7.778, 20.848], [5.024, 5.29, 20.608], [1.548, 7.763, 20.869], [10.322, 9.124, 22.705], [8.572, 9.446, 24.52], [5.072, 6.637, 24.471], [3.324, 5.344, 24.096], [10.32, 1.347, 22.51], [3.325, 0.094, 24.097], [1.57, 6.638, 24.463], [8.426, 2.562, 20.849], [1.569, 1.39, 24.467], [10.463, 1.137, 20.31], [10.464, 6.383, 20.437], [7.624, 1.422, 15.956], [6.823, 0.095, 24.096], [3.326, 3.875, 22.705], [8.571, 2.759, 22.994], [1.689, 10.487, 20.146], [6.819, 3.876, 22.707], [3.325, 1.348, 22.514], [5.074, 9.445, 24.524], [9.173, 2.497, 15.523], [6.818, 6.598, 22.514], [3.434, 8.043, 19.036], [6.82, 9.126, 22.704], [1.694, 2.376, 20.86], [10.323, 6.597, 22.51], [8.572, 8.01, 22.994], [6.822, 5.344, 24.098], [5.175, 9.169, 19.226], [4.708, 3.048, 17.272], [8.542, 9.04, 19.381], [6.898, 10.342, 18.752], [3.699, 7.178, 17.084], [1.576, 4.196, 24.52], [3.324, 6.598, 22.513], [5.076, 1.388, 24.473], [9.087, 3.826, 16.952], [8.574, 6.636, 24.464], [5.194, 3.969, 18.98], [6.827, 6.389, 20.352], [10.324, 3.873, 22.705], [5.073, 8.008, 22.995], [1.575, 2.759, 22.993], [10.324, 5.344, 24.093], [8.513, 7.716, 20.936], [6.876, 1.163, 20.449], [10.042, 10.202, 18.661], [5.072, 2.757, 22.997], [6.822, 1.35, 22.513], [8.427, 9.195, 15.847], [2.387, 9.452, 11.793], [2.703, 10.401, 14.187], [1.231, 6.309, 13.982], [1.314, 8.854, 18.718], [8.58, 10.5, 20.752], [2.048, 1.971, 12.849], [0.523, 1.549, 15.096], [1.903, 7.796, 16.815], [5.811, 1.239, 17.216], [6.062, 4.767, 14.733], [4.412, 9.11, 14.785], [1.807, 3.551, 17.743], [3.864, 5.54, 18.317], [10.032, 7.582, 18.878], [4.879, 3.706, 11.65]]}, "structure_after_r2SCAN": {"cell_angstrom": [10.5, 10.5, 30.0], "elements": "O Si O Si O O O Si O O Si Si O O Si Si O Si O Si O O O O O O Si O O Si Si O Si O O O O O O O O O Si O Si Si Si Si O O O O O O O O Si Si O O O O Si Si O O Si O O O O Si O O Hf O Hf O O O O O O O Hf Hf O Hf O O O O O O O O O O O Hf O Hf O O O Hf Hf O Hf O Hf O O O O Hf O O O O O Hf Hf Hf O Hf O Hf O O O O O Hf Hf O Hf Hf Hf O Hf O Hf O Rb Eu O Rb Eu O O O O Eu Rb Eu Rb O O O", "tags": "1001101011100111000101100011100111001000000110010111100010001011001111101211211111111112221221112222222121112221222121212221111122212112222111221111111111111111", "positions_angstrom": [[6.079, 1.537, 12.45], [8.084, 5.656, 6.9], [2.458, 1.23, 8.096], [1.604, 0.947, 13.846], [3.952, 5.811, 10.108], [4.621, 7.228, 5.805], [4.418, 8.63, 12.595], [8.967, 0.831, 7.484], [4.762, 6.084, 12.461], [5.746, 7.813, 10.529], [1.72, 3.219, 11.747], [7.81, 8.662, 7.102], [7.625, 8.585, 8.735], [8.425, 7.061, 10.788], [4.01, 5.03, 11.502], [6.541, 9.096, 9.882], [8.011, 5.58, 8.529], [2.859, 3.557, 6.067], [8.404, 7.239, 6.573], [8.432, 7.084, 12.394], [5.014, 1.647, 7.543], [9.329, 8.3, 13.078], [8.999, 3.415, 13.833], [6.356, 9.006, 6.47], [0.539, 3.223, 8.265], [4.599, 8.04, 8.269], [6.227, 2.801, 11.441], [9.255, 4.603, 10.645], [6.91, 7.378, 12.892], [5.016, 5.669, 6.219], [3.93, 6.607, 8.695], [8.503, 0.389, 13.046], [1.242, 7.379, 9.575], [2.579, 4.586, 12.154], [9.648, 1.973, 6.536], [4.716, 5.544, 7.797], [1.412, 0.586, 10.623], [10.43, 6.488, 9.253], [6.643, 5.344, 6.135], [5.637, 10.237, 9.058], [2.336, 6.854, 8.453], [2.965, 3.714, 7.679], [6.07, 1.26, 8.69], [7.516, 3.609, 11.901], [5.468, 7.5, 12.12], [10.417, 3.417, 6.746], [4.815, 8.59, 6.739], [9.618, 9.843, 12.567], [9.85, 0.458, 8.779], [9.7, 9.741, 10.988], [6.295, 10.041, 14.08], [0.193, 3.478, 12.116], [1.789, 7.464, 11.123], [3.967, 4.629, 5.472], [7.546, 1.38, 8.043], [0.984, 8.976, 9.344], [6.893, 0.173, 12.746], [3.644, 0.997, 6.954], [3.87, 9.921, 6.524], [9.304, 4.615, 6.515], [2.252, 3.035, 10.208], [1.226, 3.705, 5.764], [9.015, 5.897, 9.776], [9.109, 4.102, 12.273], [8.76, 9.914, 6.697], [3.258, 1.998, 5.708], [0.253, 10.296, 9.879], [6.967, 9.855, 11.29], [6.125, 2.252, 9.934], [9.043, 5.701, 12.951], [0.566, 10.296, 13.153], [2.073, 2.758, 8.631], [2.254, 5.442, 19.816], [4.029, 9.184, 22.547], [9.186, 3.694, 18.843], [10.856, 2.607, 18.792], [2.277, 8.069, 22.832], [4.999, 6.934, 15.176], [5.834, 10.532, 20.661], [4.551, 0.333, 18.507], [7.483, 5.06, 18.628], [9.523, 5.315, 20.014], [7.484, 2.479, 18.666], [5.646, 8.916, 16.966], [3.987, 1.158, 20.322], [3.966, 6.42, 20.238], [5.62, 2.612, 20.489], [11.028, 0.156, 23.935], [9.276, 4.254, 24.361], [5.775, 4.253, 24.369], [7.575, 7.863, 18.781], [9.279, 1.448, 24.31], [2.28, 9.508, 24.359], [5.896, 7.822, 20.724], [5.721, 5.338, 20.477], [2.257, 7.811, 20.719], [11.027, 9.184, 22.546], [9.276, 9.506, 24.361], [5.777, 6.697, 24.312], [4.029, 5.404, 23.937], [11.024, 1.407, 22.351], [4.029, 0.153, 23.938], [2.274, 6.698, 24.304], [9.119, 2.616, 20.696], [2.273, 1.449, 24.308], [11.11, 1.249, 20.174], [11.147, 6.507, 20.273], [8.164, 1.259, 15.874], [7.528, 0.154, 23.938], [4.03, 3.934, 22.546], [9.276, 2.818, 22.835], [2.316, 10.551, 20.172], [7.524, 3.935, 22.548], [4.029, 1.407, 22.355], [5.778, 9.505, 24.365], [9.537, 2.5, 15.439], [7.522, 6.658, 22.356], [4.152, 7.986, 18.94], [7.525, 9.186, 22.545], [2.403, 2.468, 20.682], [11.027, 6.656, 22.351], [9.276, 8.069, 22.835], [7.526, 5.403, 23.939], [5.86, 9.17, 19.157], [5.265, 3.028, 17.226], [9.263, 9.131, 19.238], [7.551, 10.362, 18.663], [4.53, 7.15, 17.044], [2.28, 4.256, 24.361], [4.029, 6.657, 22.354], [5.781, 1.448, 24.314], [9.538, 3.852, 16.821], [9.279, 6.695, 24.305], [5.86, 3.981, 18.892], [7.536, 6.432, 20.21], [11.028, 3.932, 22.546], [5.777, 8.067, 22.836], [2.279, 2.818, 22.834], [11.028, 5.404, 23.934], [9.248, 7.794, 20.77], [7.552, 1.203, 20.316], [10.744, 10.351, 18.578], [5.776, 2.817, 22.838], [7.526, 1.409, 22.354], [8.16, 8.671, 15.804], [2.502, 9.499, 11.707], [2.82, 10.4, 14.004], [1.276, 6.347, 13.89], [2.106, 9.045, 18.558], [9.258, 10.567, 20.613], [2.191, 2.013, 12.751], [0.873, 1.662, 15.07], [2.906, 8.118, 16.514], [6.35, 1.158, 17.094], [6.335, 4.564, 14.618], [4.459, 9.098, 14.863], [2.409, 3.665, 17.517], [4.518, 5.503, 18.226], [10.783, 7.713, 18.693], [4.905, 3.703, 11.591]]}, "run_times": ["melt and quench of 2 cells with the learned potential PET-MAD, 64 runs (160 atoms): 1,997 to 6,272 s each on 4 vCPUs (AMD EPYC, Intel Xeon).", "r²SCAN relaxation in VASP, 124 runs (160 atoms): 859 to 5,820 s each on 16 vCPUs (AMD EPYC, Intel Xeon).", "HSE06 single point in VASP, 4 runs (160 atoms): 1,174 to 1,704 s each on 16 vCPUs (AMD EPYC).", "r²SCAN relaxation in VASP, with no result as it passed its time limit: 24,004 s on 16 vCPUs (AMD EPYC)."]}